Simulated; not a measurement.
{"formula": "Ba2WF8", "space_group": "C2/m", "property": "relaxed structure and formation energy", "method": {"name": "r²SCAN+U (U = 3 eV on W)", "program": "dft", "known_error": "On oxides and halides with a U in our tests, it missed measured formation enthalpies by 0.03 eV per atom and volumes by 1% on average. Its competing phases and elements may have used any of our builds. Put on one zero, their energies agreed within 0.13 meV per atom in nine of ten, but about one magnetic run in fifty ended in another state."}, "notes": ["The values with spin–orbit coupling rest on a further run, with no atom moved and the spins started along c. All the others leave it out.", "The hull is built from a list of measured and predicted phases of these elements, in the same method. Most of those were relaxed by a learned potential and then loosely by DFT, which in a few left the potential's cell as it was.", "The energies of the metals with a U, and of O₂, F₂ and Cl₂, each have a shift that is fitted to measured formation enthalpies.", "In our tests on fluorides of Cr and Co, the method favoured the metal's higher valence by about 0.2 eV per metal atom, which bears on the energy above the hull.", "A label such as F1 counts that element's sites, in the structure's order.", "The formation energy is relative to bcc Ba, W's fitted energy and F₂'s fitted energy.", "Our list of phases has no other structure of this formula, so none was compared.", "The formation energy isn't corrected for spin–orbit coupling.", "The gap in r²SCAN+U may be too narrow, but a U on Mo or W can also open a gap in a crystal that is really a metal.", "The magnetic orders were compared without spin–orbit coupling, which is strong on W, and can change which is lowest.", "r²SCAN+U can choose the wrong magnetic order, or give one to a crystal that really has none."], "caution": "Some of these results are doubtful; see the notes after them.", "structure": {"cell": {"a": 10.778, "b": 7.962, "c": 4.973, "beta": 108.92}, "sites": [["Ba", "4i", 0.3374, 0, 0.6421], ["W", "2a", 0, 0, 0], ["F", "4i", 0.1113, 0, 0.7627], ["F", "4i", 0.4109, 0, 0.1929], ["F", "8j", 0.1244, 0.1663, 0.2519]], "relaxed_in": "r²SCAN+U (U = 3 eV on W)", "before_relaxation": {"source": "a calculated one from the Alexandria database", "space_group": "C2/m", "cell": {"a": 10.927, "b": 8.202, "c": 5.02, "beta": 109.6}, "sites": [["Ba", "4i", 0.337, 0, 0.639], ["W", "2a", 0, 0, 0], ["F", "4i", 0.1138, 0, 0.7651], ["F", "4i", 0.4113, 0, 0.1922], ["F", "8j", 0.1202, 0.1735, 0.2472]]}}, "values": {"formation_energy_eV_per_atom": -3.545, "energy_above_hull_meV_per_atom": 28, "band_gap_eV": 2.24, "gap_is_direct": false, "least_direct_gap_eV": 2.33, "density_g_per_cm3": 5.02, "volume_Å3_per_atom": 18.35, "magnetic_order": "ferromagnetic", "kind_of_order_is_decided_in_this_method": false, "net_moment_μB_per_formula_unit": 2.0, "band_gap_with_spin_orbit_eV": 2.24, "dimensions_of_bonding": 3, "is_polar": false, "nearest_neighbours_Å": {"W–F": 1.94, "Ba–F": 2.57}, "neighbours": {"Ba": "8 F at 2.57 to 2.81 Å [distorted BaF₈ triangular dodecahedron]", "W": "6 F (2 at 1.94 and 4 at 2.01 Å) [WF₆ octahedron, angles 83 to 97°]", "F1": "1 W at 1.94 Å and 1 Ba at 2.69 Å", "F2": "3 Ba (1 at 2.57, 1 at 2.59 and 1 at 2.60 Å)", "F3": "1 W at 2.01 Å and 2 Ba at 2.71 and 2.81 Å"}, "shortest_distances_of_other_pairs_Å": {"Ba–W": 3.99}, "lowest_mixture_of_other_formulas": [{"formula": "BaWF6", "space_group": "C2/m", "share_of_atoms": 0.727, "formation_energy_eV_per_atom": -3.339, "structure_is_by_analogy": true}, {"formula": "BaF2", "space_group": "Fm-3m", "share_of_atoms": 0.273, "formation_energy_eV_per_atom": -4.197, "structure_is_from": "the Materials Project"}], "energy_above_that_mixture_meV_per_atom": 28}, "notes_on_the_results": {"notes": ["A learned potential took the relaxation's first steps, and DFT finished it. Its relaxation looked for no distortion of lower symmetry, except any that an order of spins or orbitals brings. A separate calculation of its harmonic phonons, in the same method, gave an imaginary mode. That may mean that the crystal would distort at 0 K, but in a metal or a magnet it can also be only an error of that calculation. These values are for the structure as given.", "Another state ties with parallel spins, which are shown by convention.", "The lowest orders that were compared lie within 1 meV per magnetic atom of each other, so in this method the crystal would order only below about 10 K, if at all, unless other pairs of spins couple more strongly.", "Through its 8 F, Ba shares edges with 4 Ba and 1 W, and corners with 2 Ba and 3 W. Through its 6 F, W shares edges with 2 Ba, and corners with 6 Ba.", "The relaxed crystal is itself among the listed phases, one from Alexandria.", "The magnetic order is undecided, since the lowest states are too close to rank with confidence.", "The gap depends on the order: in r²SCAN+U and on the same k-points, another state, with opposed spins and no net moment, has a gap that is 0.11 eV wider.", "Occupations of the d shells' natural orbitals, out of 1 for each spin, with U = 3 eV on W: W, majority 0.98 × 2, 0.28, 0.25, 0.20 and minority 0.26, 0.24, 0.17, 0.13, 0.12.", "The electrons with a U may settle in several states, and this is the lowest that a search found in this cell.", "The band gap is indirect, from the zone-boundary point k = (1, 0, 0) to the zone-boundary point k = (0, 0, 0.5). Both edges of the gap belong to the majority spin. The least direct gap within one spin lies at a point near k = (0, 0.62, 0). Here k is in the reciprocal axes of the conventional cell."]}, "run_times": {"relaxation_and_ground_state": ["The learned potential PET-MAD, first guess at the structure, which DFT may not use (11 atoms): 15 s on 4 vCPUs (AMD EPYC).", "r²SCAN+U single point, 10 runs (11 atoms): from 9 s (30 k-points, spin-polarised, light settings) to 21 s (192 k-points) on 4 vCPUs (AMD EPYC), summing to 2.1 min.", "r²SCAN+U single point, 7 runs (spin-polarised): from 8 s (22 atoms, 32 k-points, light settings) to 24 s (22 atoms, 96 k-points) on 16 vCPUs (AMD EPYC), summing to 82 s.", "r²SCAN+U search for the lowest filling of the orbitals, 2 runs (11 atoms, 12 k-points, spin-polarised, light settings): 10 to 32 s each on 4 vCPUs (AMD EPYC).", "r²SCAN+U relaxation (11 atoms, 45 k-points, spin-polarised, 7 steps): 10 s on 16 vCPUs (AMD EPYC).", "r²SCAN+U relaxation (11 atoms, 60 k-points, 9 steps): 28 s on 4 vCPUs (AMD EPYC).", "r²SCAN+U single point with band energies, 2 runs (11 atoms, 192 k-points, spin-polarised): 12 s (bands at 34 k-points) and 13 s (bands at 90 k-points) on 16 vCPUs (AMD EPYC).", "r²SCAN+U single point with band energies (11 atoms, 32 k-points, bands at 17 k-points, spin-polarised): 14 s on 4 vCPUs (AMD EPYC).", "r²SCAN+U+SOC single point with band energies (11 atoms, 32 k-points, bands at 17 k-points): 45 s on 16 vCPUs (AMD EPYC).", "Together these used 58 vCPU-minutes."]}}